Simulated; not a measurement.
{"formula": "CsHg5Cl11", "space_group": "C2/m", "property": "refractive index and optical absorption", "method": {"name": "r²SCAN+rVV10 by independent particles, moved to HSE06's gap, without excitons, local fields, phonons or spin–orbit coupling", "program": "dft", "known_error": "In our tests on 54 crystals with direct gaps over 1.2 eV, it missed the refractive index measured below the gap by 3% on average, while Abbe numbers were about a quarter too high, and absorption near the edge was often only half the measured."}, "notes": ["Local fields would lower the index and the absorption most for light polarised perpendicular to its layers. In our tests on four layered semiconductors, that index less the one within the layers was 0.2 to 0.6 too high, so a large birefringence may be half the real one, and a small one many times too small or of the wrong sign. If p, d or f levels of Hg form a band edge, spin–orbit coupling mixes them, which can brighten a weak or forbidden transition, though not one that parity forbids, and can shrink the spread between polarisations.", "The onsets share the error of HSE06's gap. In our tests on 150 semiconductors to which it gave 1 to 4 eV, HSE06 missed the measured gap by 0.3 eV on average, and was up to about 1 eV too narrow in ionic ones.", "The remaining notes are on the crystal's structure and ground state.", "The gap of a halide in r²SCAN+rVV10 is typically 25 to 35% too narrow, by our tests."], "values": {"refractive_index_at_long_wavelengths": 1.9, "electronic_permittivity": 3.61, "refractive_index_at_589_nm": 1.94, "refractive_index_at_589_nm_by_polarisation": {"at 5° from a": 1.85, "along b": 1.86, "nearly perpendicular to the ab plane": 2.11}, "birefringence_at_long_wavelengths": 0.242, "birefringence_at_589_nm": 0.262, "abbe_number": 29, "onset_of_direct_absorption_at_1_per_μm_eV": 4.32, "onset_above_band_gap_eV": 0.4, "onset_of_direct_absorption_at_10_per_μm_eV": 4.98, "direct_absorption_at_589_nm_per_μm": 0, "efficiency_of_an_ideal_solar_cell_0.5_μm_thick_by_direct_absorption_percent": 0.0}, "structure": {"cell": {"a": 11.666, "b": 13.979, "c": 6.624, "beta": 119.34}, "sites": [["Cs", "2a", 0, 0, 0], ["Hg", "2b", 0, 0.5, 0], ["Hg", "8j", 0.186, 0.1706, 0.6863], ["Cl", "2c", 0, 0, 0.5], ["Cl", "4i", 0.3476, 0, 0.6072], ["Cl", "8j", 0.0768, 0.2247, 0.3022], ["Cl", "8j", 0.204, 0.3757, 0.9256]], "relaxed_in": "r²SCAN+rVV10", "starting_structure": "a measured one from the Crystallography Open Database"}, "ground_state": {"method": "r²SCAN+rVV10", "program": "dft", "energy_above_hull_meV_per_atom": 0, "magnetic_order": "none"}, "notes_on_the_results": {"notes": ["Every transition is moved up by 0.91 eV, which makes the least direct gap 4.18 eV, as in HSE06. The band gap in HSE06 is 3.93 eV, and without phonons nothing is absorbed between the two.", "The transition across r²SCAN+rVV10's least direct gap, at Γ, is weak: its Kane energy 2|p|²/m is 0.34 eV, as a mean over polarisations. That is summed over the 2 transitions within about 0.03 eV of the lowest. The first transition at that point whose mean Kane energy is 1 eV or more lies 0.44 eV higher.", "Some polarisation reaches 1 per μm at 4.27 eV, and at 4.69 eV all of them do, a spread of 0.42 eV. The first polarisation lies along b and the last nearly perpendicular to the ab plane, 90° apart.", "Up to 11 eV, the mean ε₂, smoothed, has peaks of 5.8 at 7.3 eV and 5.8 at 8.1 eV."]}, "run_times": {"this_property": ["HSE06 single point with band energies (17 atoms, 12 k-points, bands at 4 k-points): 28 s on 16 vCPUs (AMD EPYC).", "r²SCAN+rVV10 single point with independent-particle optics, 2 runs (17 atoms, 45 k-points): 23 s (1 k-point for the optics, 36 empty bands) and 4.2 min (84 empty bands) on 16 vCPUs (AMD EPYC).", "Together these used 80 vCPU-minutes."]}}